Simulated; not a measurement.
{"formula": "FeRhIrPd", "space_group": "P4mm", "property": "Bader charges", "method": {"name": "r²SCAN, with Bader's analysis of the density", "program": "our DFT code", "known_error": "In our tests on over 100 crystals, our DFT code's and VASP's mean charges of an element differed by 0.01 e in the median, and by about 0.3 e at most, in perchlorates, where our DFT code's match a calculation with all the electrons."}, "notes": ["A Bader charge is not an oxidation state: in a salt it's usually smaller, and in an alloy it also counts how the atoms share the space.", "Our own script averages the atoms' charges, and gives any maximum of the density on a bond between two like atoms of a non-metal or metalloid to those atoms.", "Electrons between the atoms, as in an electride, count as an atom's unless the density has a maximum there.", "The values leave out spin–orbit coupling.", "The remaining notes are on the crystal's structure and ground state.", "r²SCAN puts the magnetic metals Cr, Fe and Co too low in energy beside many of their compounds, so one that has been made can seem unstable, most of all where that element is among its competing phases.", "r²SCAN can give a metal moments that are too large, or that the real one lacks, and can choose the wrong order."], "caution": "The crystal's structure or ground state is in some doubt; see the notes after the results.", "values": {"mean_charges_e": {"Fe": 0.71, "Rh": 0.06, "Ir": -0.43, "Pd": -0.34}, "mean_basin_volumes_Å3": {"Fe": 10.0, "Rh": 14.1, "Ir": 15.9, "Pd": 15.5}}, "structure": {"cell": {"a": 2.73, "c": 7.434}, "sites": [["Fe", "1a", 0, 0, 0], ["Rh", "1a", 0, 0, 0.4847], ["Ir", "1b", 0.5, 0.5, 0.2321], ["Pd", "1b", 0.5, 0.5, 0.7544]], "relaxed_in": "r²SCAN", "starting_structure": "a calculated one from the Alexandria database"}, "ground_state": {"method": "r²SCAN", "program": "our DFT code", "energy_above_hull_meV_per_atom": 90, "magnetic_order": "antiferromagnetic"}, "notes_on_the_results": {"notes": ["The remaining notes are on the crystal's structure and ground state.", "Against the structure on which the magnetic orders were first compared, the lowest one's relaxation strains the crystal by up to 1.8% and shifts atoms by up to 0.05 Å."]}, "run_times": {"this_property": ["Our DFT code, r²SCAN single point with Bader charges (8 atoms, 810 k-points, spin-polarised): 52 s on 4 vCPUs (AMD EPYC)."]}}